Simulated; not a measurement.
{"formula": "Sr2NiN2", "space_group": "I4/mmm", "property": "infrared spectrum", "method": {"name": "r²SCAN, from the harmonic vibrations at Γ and the Born charges, with those charges from Berry phases, and with the electronic permittivity in HSE06", "program": "dft", "known_error": "In our tests of r²SCAN on 200 measured infrared and Raman lines of 41 crystals, half of the frequencies were within 1.6% and nine in ten within 7%, soft ones worst, but no intensity was compared with a measurement; none of those tests was on a magnet."}, "notes": ["In our tests HSE06's electronic permittivity was 5% below the measured one in MnO, and 7 to 25% below PBEsol+U's in four oxides.", "By symmetry, the optical modes are 2A1g + 2Eg, seen in Raman spectra alone; and 2A2u + 2Eu, seen in infrared spectra alone.", "Only a few kinds of bond are examined in naming a mode's motion, so it may also stretch others.", "The magnetic order has less symmetry than the atoms, and the modes are averaged over its domains, so any splitting that it causes is left out.", "The lines are at their harmonic, transverse frequencies. Stability away from Γ wasn't calculated. Intensities are areas, averaged over directions and for a mole of the formula as it's written. A relative one has the largest as 100, and is null where symmetry forbids the line. Brackets give the direction of the field that is absorbed. Only the main shares of the kinetic energy are given.", "The remaining notes are on the crystal's structure and ground state.", "r²SCAN can choose the wrong magnetic order, or give one to a crystal that really has none."], "caution": "The crystal's structure or ground state is in some doubt; see the notes after the results.", "values": {"infrared_active_lines": 4, "strongest_line_cm-1": 737, "its_intensity_km_per_mol": 1818, "total_intensity_km_per_mol": 3595, "highest_polar_longitudinal_frequency_cm-1": 836, "lines": [{"frequency_cm-1": 109, "symmetry": "Eg", "relative_intensity": null, "raman_active": true, "kinetic_energy": "Sr 95%"}, {"frequency_cm-1": 156, "symmetry": "Eu (⊥ c)", "relative_intensity": 30, "raman_active": false, "kinetic_energy": "Ni 64%, Sr 31%", "motion": "shifts NiN₂ groups"}, {"frequency_cm-1": 172, "symmetry": "A1g", "relative_intensity": null, "raman_active": true, "kinetic_energy": "Sr 100%"}, {"frequency_cm-1": 175, "symmetry": "A2u (∥ c)", "relative_intensity": 24, "raman_active": false, "kinetic_energy": "Ni 46%, Sr 33%, N 21%", "motion": "shifts NiN₂ groups"}, {"frequency_cm-1": 239, "symmetry": "Eg", "relative_intensity": null, "raman_active": true, "kinetic_energy": "N 95%", "motion": "turns NiN₂ groups"}, {"frequency_cm-1": 288, "symmetry": "Eu (⊥ c)", "relative_intensity": 44, "raman_active": false, "kinetic_energy": "N 84%", "motion": "bends NiN₂ groups"}, {"frequency_cm-1": 737, "symmetry": "A2u (∥ c)", "relative_intensity": 100, "raman_active": false, "kinetic_energy": "N 69%, Ni 31%", "motion": "stretches Ni–N antisymmetrically"}, {"frequency_cm-1": 742, "symmetry": "A1g", "relative_intensity": null, "raman_active": true, "kinetic_energy": "N 100%", "motion": "stretches Ni–N symmetrically"}]}, "structure": {"cell": {"a": 3.819, "c": 12.442}, "sites": [["Sr", "4e", 0, 0, 0.3515], ["Ni", "2a", 0, 0, 0], ["N", "4e", 0, 0, 0.14]], "relaxed_in": "r²SCAN", "starting_structure": "a calculated one from the Materials Project"}, "ground_state": {"method": "r²SCAN", "program": "dft", "energy_above_hull_meV_per_atom": 0, "magnetic_order": "antiferromagnetic", "kind_of_order_is_decided_in_this_method": false}, "notes_on_the_results": {"notes": ["The Born charges, as means over directions and each element's atoms, are 2.60 for Sr, −0.16 for Ni and −2.51 for N. A line's dipole needn't follow from the mean Born charges, since their principal values run from −1.41 to 2.33 for Ni and from −3.81 to −1.87 for N.", "The remaining notes are on the crystal's structure and ground state.", "The magnetic order is undecided, since the states that were compared may fill their orbitals differently.", "In its magnetic order, a distortion strains the crystal by up to 0.3%, which is averaged out in the structure that is given.", "Without a U, the gap in r²SCAN of a compound with moments on an open d shell can be several times too narrow."]}, "run_times": {"this_property": ["r²SCAN finite-difference Γ-point phonons with their ground state (10 atoms, 135 k-points, spin-polarised): 95 s on 16 vCPUs (AMD EPYC).", "r²SCAN single point with Berry-phase polarisation, 11 runs (10 atoms, 500 k-points, spin-polarised): 14 to 48 s each on 16 vCPUs, summing to 6.2 min.", "HSE06 single point (10 atoms, 60 k-points, spin-polarised): 21 s on 16 vCPUs (AMD EPYC).", "HSE06 DFPT permittivity and Born charges with their ground state (10 atoms, 60 k-points, further k-points of its own for the field's response, spin-polarised): 2.5 min on 32 vCPUs (AMD EPYC).", "Together these used 3.5 vCPU-hours."]}}